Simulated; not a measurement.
{"formula": "Zn2Si2SbAs3", "space_group": "C2", "property": "point defect", "of": {"defect": "P on Si's site"}, "method": {"name": "HSE06 supercell at one k-point, with the atoms held where r²SCAN left them after a search in PBEsol, and corrected for its size", "program": "VASP 6.6.1, with our DFT code for the band gap and the permittivities, and pydefect 0.10.1 for the correction"}, "notes": ["Charges from +1 to −1 were calculated, in a supercell of 48 atoms whose images lie 10.6 Å apart. There, at one mean-value k-point, away from Γ, VASP relaxed eleven defect structures with PBEsol, and then, with r²SCAN, the best at each charge that the defect held. A relaxation stops, often at its first step in the second functional, once it is predicted to gain under 4 meV more in the first or 8 meV in the second, and that gain is counted. One that runs out of steps may have up to 50 meV left. The size correction (after Kumagai and Oba) uses a static permittivity of 13.1 to 13.9 by axis.", "Only the nearest neighbours are listed, so longer bonds may be left out."], "caution": "Some of these results are doubtful; see the notes after them.", "structure": {"cell": {"a": 12.498, "b": 5.71, "c": 5.738, "beta": 116.67}, "sites": [["Zn", "4c", 0.1306, 0, 0.8673], ["Si", "4c", 0.1291, 0.5255, 0.3906], ["Sb", "2a", 0, 0.2702, 0], ["As", "2b", 0, 0.755, 0.5], ["As", "4c", 0.2499, 0.2658, 0.7359]], "relaxed_in": "r²SCAN", "starting_structure": "a calculated one, made by putting other elements into a structure from the Materials Project or the Crystallography Open Database and relaxing it with the learned potential PET-OMat"}, "values": {"host_band_gap_eV": 1.38, "stable_charges": [1, 0, -1], "transition_levels": [{"charges": "+1/0", "above_valence_band_eV": 1.12, "below_conduction_band_eV": 0.27}, {"charges": "0/-1", "above_valence_band_eV": 1.37, "below_conduction_band_eV": 0.02}]}, "ground_state": {"method": "r²SCAN", "program": "our DFT code", "energy_above_hull_meV_per_atom": 32, "magnetic_order": "none"}, "notes_on_the_results": {"notes": ["VASP then ran HSE06 on three of the defect's structures and on the perfect cell, with the atoms held. Those are the states that were stable in r²SCAN or might become so, and the hybrid hasn't tested any other charge. The valence-band top is the perfect cell's highest level, moved by r²SCAN's step from its k-point to the true top, and the gap of 1.4 eV is HSE06's by our DFT code. These values leave out spin–orbit coupling, which narrows the ground state's gap by 0.09 eV.", "As the Fermi level rises through the gap, the defect's charge goes from +1 to 0, then −1. (+1/0) lies 1.12 eV above the valence-band top and 0.27 eV below the conduction-band bottom. (0/−1) lies 1.37 eV above the valence-band top and 0.02 eV below the conduction-band bottom.", "Counting from the valence-band top, the study from r²SCAN's energies, in the same gap, has (+1/0) at 0.98 eV; (0/−1) at 1.28 eV.", "At a charge of +1, it has 3 As at 2.35 to 2.40 Å and 1 Sb at 2.56 Å, where Si had 3 As at 2.38 Å and 1 Sb at 2.55 Å. At a charge of 0, with one unpaired electron and 72% of the atoms' spin on three As and one P, it has 3 As at 2.40 to 2.47 Å and 1 Sb at 2.57 Å, where Si had 3 As at 2.38 Å and 1 Sb at 2.55 Å. At a charge of −1, it has 3 As at 2.45 to 2.53 Å and 1 Sb at 2.58 Å, where Si had 3 As at 2.38 Å and 1 Sb at 2.55 Å.", "The level (0/−1) lies so near the conduction-band bottom that the charge −1 may not be stable.", "The remaining notes are on the crystal's structure and ground state.", "Without spin–orbit coupling, a narrow gap in r²SCAN of a compound of Sb, Te, Hg or Tl can be too wide as well as too narrow."], "on_the_method": {"known_error": "Twenty donors' levels were 0.13 eV from measured ones on average, but the eight deeper than 0.1 eV were 0.3 off and the worst 1.2."}}, "run_times": {"this_property": ["Our DFT code, r²SCAN single point (8 atoms, 48 k-points): 6 s on 4 vCPUs (AMD EPYC 9R45).", "Our DFT code, HSE06 single point with band energies (8 atoms, 75 k-points, bands at 2 k-points): 1.7 min on 16 vCPUs (AMD EPYC).", "Our DFT code, r²SCAN single point with band energies (8 atoms, 5×5×5 k-mesh, bands at 4 k-points): 13 s on 4 vCPUs (Intel Xeon 6975P-C).", "Our DFT code, r²SCAN DFPT Γ-point phonons, permittivity and Born charges with their ground state (8 atoms, 128 k-points, 432-point k-mesh for the density and further k-points of its own for the field's response): 4.8 min on 16 vCPUs (AMD EPYC).", "pydefect, finite-size charge corrections, 12 runs: 2 to 3 s each on 4 vCPUs (AMD EPYC), summing to 31 s.", "Its runs, timed or not, include those on the perfect crystal, and the semilocal search for the defect's structures."]}}